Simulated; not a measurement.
{"material": "amorphous Hf₅₁Y₂₃Zr₁₅Si₁₁ oxynitride with 16% N", "family": "amorphous high-κ oxides", "design": {"base": "Hf", "second": "Zr", "second_percent": 15, "third": "Y", "third_percent": 23, "fourth": "Si", "fourth_percent": 11, "nitrogen": 16}, "nominal_atomic_percent": {"Hf": 18.58, "N": 10.17, "O": 53.4, "Si": 4.01, "Y": 8.38, "Zr": 5.46}, "method": "One cell of this glass, which learned potentials quenched from the melt and DFT then relaxed. One cell's values scatter about the glass's. Springs kept the hot anions from pairing. So fast a quench leaves more disorder than a real glass has, and the composition may really crystallise or unmix. VASP then calculated the cells in r²SCAN+rVV10 at one k-point, without spin. A cell counts as relaxed if no force is over 0.15 eV/Å. A learned potential proposes how the ions follow a strain or a field, and directions in which it slides are pinned. That can leave one cell's modulus a fifth too high. The moduli are Voigt's averages, an upper bound. Neighbours are counted within 1.32 times the cation's usual distance to its three nearest anions, and their means are over the cations. The mean bond length averages each kind of bond's median. The formation energy is from the elements' crystals and molecules, whose runs had their own cutoff and k-meshes, with no correction. The electrons' responses are plain r²SCAN's. The spectrum is of independent electrons on a finer mesh, with the empty bands raised by HSE06's shift. Tauc's line is fitted where α is 30,000 to 200,000 per cm, and no gap is given where it ends well below the cells' lowest transitions. The index is at 633 nm, from ε∞ in a finite field, with that spectrum's dispersion.", "check_against_measurements": {"summary": "Against measurements on dense films and bulk glasses of oxides and oxynitrides, this method's mean error, and its root-mean-square error in a change, were: density 1% low and 5% (45 cases); Young's modulus 18% low and 21% (29 cases); index 1% high and 3% (34 cases); dielectric constant κ 3% low and 37% (76 cases); Tauc gap 13% low and 23% (31 cases, and 1 with no value). Over amorphous materials of all sorts, they were 1% high and 2% for 50 bond lengths, and 1% high and 13% for 53 coordination numbers. No formation energy or thermal conductivity was compared.", "properties": {"density": {"bar": "met", "least_change_taken_as_resolved": "12%"}, "Young's modulus": {"bar": "missed, with an error in a change of 21% (23% among films), against a bar of 11% and 64% for predicting no change", "least_change_taken_as_resolved": "26%"}, "refractive index": {"bar": "missed, with an error in a change of 4.1% among films, against a bar of 3.5% and 19% for predicting no change", "least_change_taken_as_resolved": "7%"}, "dielectric constant κ": {"bar": "missed, with an error in a change of 37% (45% among films), against a bar of 15% and 90% for predicting no change", "least_change_taken_as_resolved": "57%"}, "Tauc gap": {"bar": "missed, with an error in a change of 23%, against a bar of 9% and 39% for predicting no change", "least_change_taken_as_resolved": "26%"}, "mean bond length": {"bar": "missed, with an error in a change of 2.7% among films, against a bar of 2% and 22% for predicting no change", "least_change_taken_as_resolved": "4%"}, "mean coordination number": {"bar": "missed, with an error in a change of 13% (15% among films), against a bar of 10% and 69% for predicting no change", "least_change_taken_as_resolved": "17%"}}}, "atoms_in_the_cell": {"Hf": 18, "N": 10, "O": 53, "Si": 4, "Y": 8, "Zr": 6}, "density_g_per_cm3": 7.205, "youngs_modulus_gpa": 130.653, "mean_coordination": 5.806, "mean_bond_length_angstrom": 2.124, "formation_energy_ev_per_atom": -3.318, "static_dielectric_constant": 16.449, "refractive_index": 2.127, "tauc_gap_ev": 4.317, "bulk_modulus_gpa": 125.439, "shear_modulus_gpa": 49.251, "electronic_dielectric_constant": 4.356, "hse06_gap_between_levels_at_gamma_ev": 4.44, "failures": [], "structure_from_the_learned_potential": {"cubic_cell_side_angstrom": 10.86, "positions_angstrom": {"Hf": [[8.696, 8.553, 4.57], [4.023, 5.475, 4.741], [6.776, 2.917, 5.381], [6.247, 0.167, 10.087], [4.195, 8.945, 1.414], [3.343, 0.763, 10.662], [9.737, 4.184, 3.535], [6.412, 0.047, 2.798], [6.365, 3.493, 9.124], [8.966, 10.194, 1.048], [4.288, 1.52, 7.336], [4.615, 3.003, 3.019], [1.074, 9.063, 3.218], [0.123, 8.965, 6.844], [9.767, 0.987, 4.192], [8.86, 5.194, 6.798], [0.57, 1.684, 1.617], [3.844, 5.216, 8.439]], "N": [[0.471, 2.289, 4.953], [7.259, 0.391, 1.024], [5.522, 5.13, 9.711], [4.946, 3.664, 4.865], [9.546, 2.302, 2.617], [10.8, 8.219, 4.717], [2.287, 8.222, 1.724], [6.381, 1.867, 3.442], [4.401, 0.135, 8.832], [0.664, 0.22, 3.25]], "O": [[7.387, 6.599, 0.552], [8.516, 4.89, 2.142], [2.509, 6.842, 4.122], [9.77, 10.272, 5.657], [5.699, 6.531, 4.25], [0.493, 3.103, 10.791], [10.171, 4.253, 8.134], [5.976, 4.179, 1.966], [1.088, 8.583, 8.906], [8.453, 10.281, 3.186], [8.053, 3.368, 10.233], [2.508, 4.859, 10.515], [6.974, 7.934, 8.59], [8.352, 6.97, 5.946], [7.144, 9.345, 5.61], [4.145, 0.344, 5.488], [2.709, 9.666, 4.25], [1.726, 10.087, 6.704], [9.232, 6.626, 8.654], [10.457, 4.753, 5.579], [1.952, 4.666, 7.901], [5.725, 9.126, 10.828], [7.844, 0.636, 9.04], [5.092, 9.42, 3.51], [2.443, 1.959, 6.639], [5.544, 2.034, 10.394], [0.972, 3.63, 2.686], [9.975, 0.812, 0.344], [2.838, 2.099, 3.756], [8.123, 4.372, 4.828], [0.005, 5.943, 3.02], [2.718, 2.458, 1.036], [0.697, 7.008, 6.929], [2.084, 4.411, 5.08], [8.474, 1.729, 5.51], [3.992, 7.214, 9.037], [6.228, 1.522, 6.798], [4.637, 3.375, 7.941], [0.506, 6.801, 0.159], [3.582, 4.76, 2.815], [7.315, 4.063, 7.305], [4.39, 8.721, 6.163], [10.514, 8.914, 1.663], [2.621, 2.268, 9.42], [1.495, 0.168, 0.474], [3.152, 9.453, 10.504], [4.517, 0.165, 1.459], [8.878, 8.696, 10.457], [4.459, 5.958, 6.682], [8.095, 7.522, 2.974], [4.952, 7.038, 1.384], [9.241, 9.188, 7.925], [10.648, 1.645, 7.671]], "Si": [[1.665, 3.19, 4.09], [2.117, 3.288, 10.574], [8.582, 8.095, 8.931], [4.208, 9.68, 4.888]], "Y": [[9.448, 6.794, 1.304], [0.554, 6.017, 8.949], [9.703, 2.227, 9.452], [6.171, 7.443, 6.354], [8.022, 0.11, 6.906], [3.248, 9.099, 8.224], [7.598, 2.805, 1.431], [2.072, 5.917, 1.79]], "Zr": [[0.823, 6.357, 5.004], [5.825, 7.067, 10.233], [0.757, 3.183, 6.914], [6.548, 6.057, 2.4], [1.183, 8.886, 0.071], [1.975, 0.634, 5.141]]}}, "structure_relaxed_by_dft": {"cubic_cell_side_angstrom": 10.87, "positions_angstrom": {"Hf": [[8.693, 8.559, 4.586], [4.031, 5.472, 4.747], [6.785, 2.934, 5.398], [6.254, 0.172, 10.099], [4.201, 8.957, 1.426], [3.348, 0.756, 10.679], [9.75, 4.194, 3.535], [6.423, 0.039, 2.818], [6.382, 3.483, 9.111], [8.976, 10.206, 1.053], [4.288, 1.526, 7.342], [4.618, 2.995, 3.006], [1.068, 9.067, 3.219], [0.12, 8.987, 6.856], [9.767, 0.991, 4.204], [8.875, 5.204, 6.799], [0.583, 1.683, 1.626], [3.85, 5.218, 8.46]], "N": [[0.474, 2.297, 4.95], [7.263, 0.387, 1.036], [5.57, 5.156, 9.67], [4.943, 3.646, 4.864], [9.56, 2.304, 2.625], [10.802, 8.237, 4.735], [2.293, 8.23, 1.724], [6.396, 1.872, 3.44], [4.414, 0.136, 8.842], [0.654, 0.211, 3.251]], "O": [[7.395, 6.609, 0.551], [8.516, 4.895, 2.154], [2.517, 6.857, 4.131], [9.756, 10.275, 5.661], [5.706, 6.527, 4.261], [0.501, 3.119, 10.801], [10.174, 4.257, 8.125], [5.983, 4.182, 1.968], [1.079, 8.598, 8.902], [8.462, 10.286, 3.186], [8.069, 3.36, 10.226], [2.547, 4.854, 10.504], [6.976, 7.957, 8.605], [8.352, 6.988, 5.951], [7.124, 9.363, 5.601], [4.161, 0.337, 5.498], [2.709, 9.686, 4.243], [1.734, 10.1, 6.703], [9.234, 6.632, 8.654], [10.468, 4.764, 5.573], [1.95, 4.673, 7.901], [5.711, 9.142, 10.84], [7.862, 0.62, 9.059], [5.092, 9.412, 3.512], [2.455, 1.973, 6.629], [5.562, 2.041, 10.418], [0.969, 3.641, 2.688], [9.982, 0.827, 0.364], [2.838, 2.1, 3.757], [8.14, 4.378, 4.838], [0.008, 5.961, 3.029], [2.725, 2.459, 1.039], [0.688, 7.023, 6.932], [2.085, 4.422, 5.084], [8.464, 1.723, 5.519], [3.972, 7.209, 9.07], [6.241, 1.556, 6.846], [4.627, 3.374, 7.979], [0.521, 6.795, 0.157], [3.584, 4.753, 2.823], [7.311, 4.089, 7.294], [4.376, 8.711, 6.167], [10.524, 8.914, 1.661], [2.612, 2.251, 9.428], [1.49, 0.171, 0.478], [3.147, 9.467, 10.514], [4.523, 0.176, 1.47], [8.894, 8.703, 10.466], [4.458, 5.953, 6.686], [8.108, 7.53, 2.976], [4.952, 7.047, 1.386], [9.24, 9.193, 7.924], [10.664, 1.644, 7.669]], "Si": [[1.668, 3.199, 4.09], [2.128, 3.288, 10.58], [8.588, 8.106, 8.94], [4.209, 9.678, 4.89]], "Y": [[9.464, 6.801, 1.303], [0.551, 6.027, 8.948], [9.729, 2.217, 9.465], [6.163, 7.436, 6.368], [8.015, 0.105, 6.918], [3.245, 9.095, 8.232], [7.606, 2.805, 1.419], [2.097, 5.929, 1.788]], "Zr": [[0.826, 6.366, 5.011], [5.832, 7.08, 10.25], [0.762, 3.192, 6.914], [6.566, 6.064, 2.407], [1.185, 8.899, 0.07], [1.983, 0.637, 5.145]]}}, "run_times": ["melt and quench on the learned potential PET-MAD-S 1.6 (with VASP's single points, to correct its pressure), 6 runs (96 to 101 atoms): 5,274 to 13,722 s each on 4 vCPUs (AMD EPYC).", "r²SCAN+rVV10 relaxation in VASP, 6 runs (96 to 101 atoms): 282 to 709 s each on 16 vCPUs (AMD EPYC).", "r²SCAN response to a field in VASP, 4 runs (96 to 99 atoms): 1,644 to 2,134 s each on 16 vCPUs (AMD EPYC).", "r²SCAN+rVV10 force constants in VASP, 4 runs (96 to 99 atoms): 471 to 973 s each on 16 vCPUs (AMD EPYC, Intel Xeon).", "r²SCAN+rVV10 elastic constants in VASP, 6 runs (96 to 101 atoms): 1,096 to 2,461 s each on 16 vCPUs (AMD EPYC).", "HSE06 levels in VASP, 4 runs (96 to 99 atoms): 203 to 505 s each on 16 vCPUs (AMD EPYC).", "r²SCAN optical spectrum in VASP, 4 runs (96 to 99 atoms): 551 to 1,313 s each on 16 vCPUs (AMD EPYC, Intel Xeon)."]}